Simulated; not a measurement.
{"formula": "ZrSnSe4", "space_group": "Imm2", "property": "dielectric response", "method": {"name": "r²SCAN perturbation theory for the field, and r²SCAN+rVV10 finite displacements for the vibrations, at 0 K", "program": "dft", "known_error": "In our tests against measurements, in r²SCAN, electronic permittivities over 5, in transition metals' compounds, were typically 16% too high (12 crystals), and static ones under 20 in those compounds were 13% off (10, mostly measured at room temperature)."}, "notes": ["In our tests on crystals that have gaps under 1.5 eV and no Pb or Bi, the electronic permittivity was up to 40% off.", "The indices and the reflectance, at normal incidence, hold well below the gap and above the vibrations, and the polarisability is by Clausius and Mossotti's relation. A single permittivity is a mean over directions, and the single index and the reflectance follow from the mean electronic permittivity. The principal indices are listed lowest first, and the birefringence is their spread.", "Tensors have x along a and y in the plane of a and b, and a Born tensor is that of the atom at its site's listed position, with a row for each direction of the field. An element's sites are numbered in the structure's order.", "The listed frequencies are harmonic, at Γ and transverse, with each degenerate set given once. Stability away from Γ wasn't calculated.", "The static permittivity is for a cell that keeps its shape, so it leaves out any part from a piezoelectric strain.", "The values leave out spin–orbit coupling."], "caution": "Some of these results are doubtful; see the notes after them.", "structure": {"cell": {"a": 3.801, "b": 5.611, "c": 14.906}, "sites": [["Zr", "2a", 0, 0, 0], ["Sn", "2a", 0, 0, 0.317], ["Se", "2b", 0, 0.5, 0.3698], ["Se", "2b", 0, 0.5, 0.946], ["Se", "4d", 0, 0.2901, 0.6108]], "relaxed_in": "r²SCAN+rVV10", "starting_structure": "a calculated one, made by putting other elements into a structure from the Materials Project or the Crystallography Open Database and relaxing it with the learned potential PET-OMat"}, "values": {"static_permittivity": 18.9, "electronic_permittivity": 9.74, "ionic_permittivity": 9.15, "refractive_index": 3.12, "principal_refractive_indices": [2.717, 3.205, 3.399], "birefringence": 0.683, "reflectance_below_the_gap": 0.265, "electronic_polarisability_Å3_per_formula_unit": 28.3, "static_permittivity_tensor": [[18.7, 0, 0], [0, 28.9, 0], [0, 0, 8.98]], "electronic_permittivity_tensor": [[10.3, 0, 0], [0, 11.6, 0], [0, 0, 7.38]], "born_charges_e": [{"site": "Zr", "mean": 3.61, "tensor": [[5.91, 0, 0], [0, 2.85, 0], [0, 0, 2.08]]}, {"site": "Sn", "mean": 3.04, "tensor": [[2.49, 0, 0], [0, 4.18, 0], [0, 0, 2.46]]}, {"site": "Se1", "mean": -2.66, "tensor": [[-2.94, 0, 0], [0, -3.53, 0], [0, 0, -1.51]]}, {"site": "Se2", "mean": -2.06, "tensor": [[-2.02, 0, 0], [0, -2.81, 0], [0, 0, -1.36]]}, {"site": "Se3", "mean": -0.96, "tensor": [[-1.72, 0, 0], [0, -0.34, 0.04], [0, 1.21, -0.83]]}], "infrared_active_frequencies_cm-1": [47, 64, 66, 102, 113, 117, 159, 162, 174, 174, 195, 206, 229, 292], "permittivity_that_each_adds": [3.17, 0.51, 0.04, 0.22, 2.09, 0.12, 0.0, 0.17, 0.14, 2.02, 0.34, 0.06, 0.16, 0.09], "other_optical_frequencies_cm-1": [61], "highest_polar_longitudinal_frequency_cm-1": 298}, "ground_state": {"method": "r²SCAN+rVV10", "program": "dft", "energy_above_hull_meV_per_atom": 58, "magnetic_order": "none"}, "notes_on_the_results": {"notes": ["Light that passes straight through the layers has indices of 3.205 and 3.399, which differ by 0.194. The least direct gap is only 0.95 eV in r²SCAN+rVV10, whose gaps are usually too narrow, so the electronic permittivity and the figures that grow with it may be too large. In our tests r²SCAN's ε∞ was 7% above measurement in GaAs, but 29% in Cu₂O, whose band edge has d states.", "For a field straight across the layers the static permittivity is 8.98. Of the 9.15 that the ions add to the mean permittivity, 3.17 comes from the vibration at 47 cm⁻¹ (kinetic energy 69% Sn, 21% Se and 10% Zr), 2.09 from that at 113 cm⁻¹ (91% Se) and 2.02 from that at 174 cm⁻¹ (52% Zr and 40% Se). The polar vibrations' mean frequency, weighted by what each adds and taken over inverse squares, is 71 cm⁻¹.", "The lowest optical vibration's kinetic energy is 69% Sn, 21% Se and 10% Zr, and the highest one's 89% Se and 11% Zr.", "The remaining notes are on the crystal's structure and ground state.", "In r²SCAN+rVV10, a gap as narrow as this crystal's is often half the real one, or less."]}, "run_times": {"this_property": ["r²SCAN+rVV10 finite-difference Γ-point phonons with their ground state (6 atoms, 200 k-points): 3.1 min on 4 vCPUs (Intel Xeon 6975P-C).", "r²SCAN DFPT permittivity and Born charges with their ground state (6 atoms, 200 k-points, 1,350-point k-mesh for the density and further k-points of its own for the field's response): 81 s on 16 vCPUs (AMD EPYC).", "Together these used 34 vCPU-minutes."]}}